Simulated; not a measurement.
{"material": "SrTiO₃/PbSn₀.₇₅Ti₀.₂₅O₃ on DyScO₃(001)", "family": "junctions of perovskite oxides", "design": {"substrate": "DyScO3", "face": "001", "first": "SrTiO3", "second": "PbSn0.75Ti0.25O3"}, "junction": "SrTiO₃/PbSn₀.₇₅Ti₀.₂₅O₃ on DyScO₃(001)", "structure": "perovskite", "substrate": "DyScO₃", "face": "(001)", "method": {"program": "dft", "version": "0.2.0 for most permittivities and relaxations of superlattices", "settings": "PAW at 520 eV. Each layer is relaxed in r²SCAN as a strained bulk crystal. Its band edges are those of a dielectric-dependent hybrid, which is PBE0 with its share of exact exchange set once to the inverse of the layer's electronic permittivity in r²SCAN. r²SCAN adds the shifts from a finer k-mesh and from spin–orbit coupling. The potentials at the atoms of an r²SCAN superlattice line up the two layers, whose middles are held while the interfaces relax, and the barriers are the mean of its two interfaces'."}, "check_against_measurements": {"summary": "The barrier for holes was compared with five measured junctions (Schafranek et al., 2011; Treske et al., 2015; Baniecki et al., 2017; Kim et al., 2019; Hoffmann et al., 2026), which are too few for a verdict. Two of the five are photoemission values that their authors think 0.3 and 0.4 eV too small, and two more junctions were left out since laboratories disagree. Its mean error was 0.58 eV in a value, more than the measured values' mean size of 0.34 eV, and 0.43 eV in a change between two junctions, which beats predicting no change (0.73 eV) only through one of the five. Two barriers calculated as 1.1 eV were measured as 0.16 and 0.30 eV, and one calculated as −0.54 eV as 0.15 eV. HSE06, which hadn't been chosen beforehand, did better on the same five, with 0.37 eV in a value and 0.16 eV in a change. The barrier for electrons did worse than predicting no change, with a mean error of 1.2 eV on six junctions, whose values were derived from valence offsets and gaps, or from tunnelling fits that their authors call underestimates (Kim et al., 2017 and 2019; Cho et al., 2021). Alloys and the gaps are unchecked.", "properties": {"barrier for holes": {"bar": "missed, with too few cases, an error in a change of 0.43 eV, against a bar of 0.35 and 0.73 for predicting no change, and an error in a value of 0.58 eV, against a bar of 0.17", "least_change_taken_as_resolved": "0.75 eV"}}, "failed": {"barrier for electrons": "an error in a change of 0.83 eV, against a bar of 0.13 and 0.27 for predicting no change"}}, "warnings": "An alloy is one small ordered cell, the interfaces are undoped, and the atoms don't vibrate. Whether a layer could be grown, or would relax its strain, separate or take another structure, is untested. Each bulk layer keeps a centre of inversion, so a ferroelectric is calculated unpolarised. The superlattice's free planes can polarise. In five junctions with a titanate, barring their moves in the plane changed the r²SCAN line-up by up to 0.05 eV. Relaxed in the DFT code's r²SCAN, eleven alloys' lattice constants lay from 0.1% below to 0.8% above the interpolated ones, so an alloy's strains can be out by that much. Two B cations in equal amounts are in rock-salt order, whose gap may be far from a random alloy's. The layers share an AO plane at one interface and a BO₂ plane at the other, and the barriers are the mean of the two. Those planes leave no charge even where the cations' valences differ, so any electron gas is left out.", "definitions": "The barrier for electrons is the second layer's conduction edge less the first's, and that for holes is the first's valence edge less the second's. Of the four methods, the last is the result, and the only one that the check against measurements speaks of. The substrate only sets the lattice in the plane. Strain is positive under tension, against a lattice that in an alloy is interpolated linearly between calculated ones.", "barriers_from_the_first_layer_into_the_second_eV": {"r²SCAN": {"electrons": 0.943, "holes": -0.393}, "HSE06": {"electrons": 0.687, "holes": -0.606}, "dielectric-dependent hybrid": {"electrons": 0.702, "holes": -0.589}, "that hybrid with spin–orbit coupling": {"electrons": 0.414, "holes": -0.578}}, "calculated_alignment": "staggered (type II)", "layers": [{"material": "SrTiO₃", "is_an_ordered_model_of_an_alloy": false, "strains_along_the_cell_vectors_in_the_plane_percent": [0.78, 0.78], "principal_strains_in_the_plane_percent": [0.78, 0.78], "strain_along_the_growth_percent": -0.55, "mean_bonds_A": {"Ti–O": 1.963}, "mean_B_O_B_angles_degrees": {"in the plane": 174.6, "across the plane": 172.1}, "electronic_permittivity_r2scan": 5.66, "share_of_exact_exchange": 0.177, "orbitals_of_the_edges_r2scan": {"valence": {"O 2p": 0.995, "Ti 3d": 0.005}, "conduction": {"O 2p": 0.006, "Ti 3d": 0.994}}, "gap_eV": {"r²SCAN": 2.289, "HSE06": 3.365, "dielectric-dependent hybrid": 3.44, "that hybrid with spin–orbit coupling": 3.429}, "structure_before_relaxing_A": {"symbols": ["O", "O", "O", "O", "O", "O", "O", "O", "O", "O", "O", "O", "Ti", "Ti", "Ti", "Ti", "Sr", "Sr", "Sr", "Sr"], "cell": [[5.567, 0.0, 0.0], [0.0, 5.567, 0.0], [0.0, 0.0, 7.77574]], "positions": [[1.252575, 1.530925, -0.194396], [4.036075, 1.252575, 0.194396], [1.530925, 4.314425, -0.194396], [4.314425, 4.036075, 0.194396], [0.278346, 0.0, 1.943935], [2.505154, 2.7835, 1.943935], [1.252575, 1.530925, 4.082266], [4.036075, 1.252575, 3.693473], [1.530925, 4.314425, 4.082266], [4.314425, 4.036075, 3.693473], [-0.278346, 0.0, 5.831805], [3.061846, 2.7835, 5.831805], [0.0, 0.0, 0.0], [2.7835, 2.7835, 0.0], [0.0, 0.0, 3.88787], [2.7835, 2.7835, 3.88787], [2.7835, 0.0, 1.943935], [0.0, 2.7835, 1.943935], [2.7835, 0.0, 5.831805], [0.0, 2.7835, 5.831805]]}, "structure_after_relaxing_A": {"symbols": ["O", "O", "O", "O", "O", "O", "O", "O", "O", "O", "O", "O", "Ti", "Ti", "Ti", "Ti", "Sr", "Sr", "Sr", "Sr"], "cell": [[5.567, 0.0, 0.0], [0.0, 5.567, 0.0], [0.0, 0.0, 7.769294]], "positions": [[1.391183, 1.392323, 7.675962], [4.174683, 1.391177, 0.093332], [1.392317, 4.175823, 7.675962], [4.175817, 4.174677, 0.093332], [0.133482, 6.7e-05, 1.942324], [2.650018, 2.783567, 1.942324], [1.391183, 1.392323, 3.977979], [4.174683, 1.391177, 3.791315], [1.392317, 4.175823, 3.977979], [4.175817, 4.174677, 3.791315], [5.433518, -6.7e-05, 5.826971], [2.916982, 2.783433, 5.826971], [0.0, 0.0, -0.0], [2.7835, 2.7835, -0.0], [0.0, 0.0, 3.884647], [2.7835, 2.7835, 3.884647], [2.783268, -0.0002, 1.942324], [0.000232, 2.7833, 1.942324], [2.783732, 0.0002, 5.826971], [-0.000232, 2.7837, 5.826971]]}}, {"material": "PbSn₀.₇₅Ti₀.₂₅O₃", "is_an_ordered_model_of_an_alloy": true, "strains_along_the_cell_vectors_in_the_plane_percent": [-2.5, -2.5], "principal_strains_in_the_plane_percent": [-2.5, -2.5], "strain_along_the_growth_percent": 2.81, "mean_bonds_A": {"Sn–O": 2.05, "Ti–O": 1.97}, "mean_B_O_B_angles_degrees": {"in the plane": 159.6, "across the plane": 169.2}, "electronic_permittivity_r2scan": 5.94, "share_of_exact_exchange": 0.168, "orbitals_of_the_edges_r2scan": {"valence": {"O 2p": 0.705, "Pb 6s": 0.28, "Pb 6p": 0.006}, "conduction": {"O 2s": 0.182, "O 2p": 0.087, "Sn 5s": 0.033, "Ti 3d": 0.111, "Pb 6p": 0.585}}, "gap_eV": {"r²SCAN": 2.84, "HSE06": 3.446, "dielectric-dependent hybrid": 3.553, "that hybrid with spin–orbit coupling": 3.266}, "structure_before_relaxing_A": {"symbols": ["O", "O", "O", "O", "O", "O", "O", "O", "O", "O", "O", "O", "Sn", "Sn", "Sn", "Ti", "Pb", "Pb", "Pb", "Pb"], "cell": [[5.567, 0.0, 0.0], [0.0, 5.567, 0.0], [0.0, 0.0, 8.198822]], "positions": [[1.252575, 1.530925, -0.204975], [4.036075, 1.252575, 0.204975], [1.530925, 4.314425, -0.204975], [4.314425, 4.036075, 0.204975], [0.278345, 0.0, 2.049706], [2.505155, 2.7835, 2.049706], [1.252575, 1.530925, 4.304386], [4.036075, 1.252575, 3.894436], [1.530925, 4.314425, 4.304386], [4.314425, 4.036075, 3.894436], [-0.278345, 0.0, 6.149117], [3.061845, 2.7835, 6.149117], [0.0, 0.0, 0.0], [2.7835, 2.7835, 0.0], [0.0, 0.0, 4.099411], [2.7835, 2.7835, 4.099411], [2.7835, 0.0, 2.049706], [0.0, 2.7835, 2.049706], [2.7835, 0.0, 6.149117], [0.0, 2.7835, 6.149117]]}, "structure_after_relaxing_A": {"symbols": ["O", "O", "O", "O", "O", "O", "O", "O", "O", "O", "O", "O", "Sn", "Sn", "Sn", "Ti", "Pb", "Pb", "Pb", "Pb"], "cell": [[5.567, 0.0, 0.0], [0.0, 5.567, 0.0], [-0.053749, -0.021085, 8.302009]], "positions": [[1.009048, 1.699016, 8.307317], [3.854013, 1.069437, 0.132241], [1.659238, 4.476477, 8.169768], [4.504203, 3.846898, -0.005308], [0.131415, -0.158135, 2.07874], [2.64294, 2.908513, 2.115378], [1.558902, 1.255551, 4.139429], [4.266158, 1.570127, 4.021915], [1.247093, 3.975787, 4.280095], [3.954349, 4.290364, 4.16258], [5.381836, 0.137049, 6.22327], [2.870311, 2.637401, 6.186632], [-0.0, 0.0, 0.0], [2.7835, 2.7835, 0.0], [-0.026874, -0.010543, 4.151005], [2.756626, 2.772957, 4.151005], [2.734666, -0.056342, 2.137851], [0.037553, 2.807187, 2.11124], [2.778585, 0.035256, 6.164158], [-0.091301, 2.738727, 6.190769]]}}], "superlattice": {"thicknesses_A": {"PbSn₀.₇₅Ti₀.₂₅O₃": 22.8, "SrTiO₃": 25.3}, "atoms_held": [1, 3, 6, 8, 11, 14, 17, 20, 23, 26, 29, 31, 34, 36, 39, 42, 45, 48, 51, 53, 56, 59, 63, 66, 70, 73, 76, 79, 82, 85, 89, 92, 95, 98, 102, 105, 108, 111, 115, 118], "structure_before_relaxing_A": {"symbols": ["O", "O", "O", "O", "O", "O", "O", "O", "O", "O", "O", "O", "O", "O", "O", "O", "O", "O", "O", "O", "O", "O", "O", "O", "O", "O", "O", "O", "O", "O", "O", "O", "O", "Sn", "Sn", "Sn", "Sn", "Sn", "Sn", "Sn", "Sn", "Ti", "Ti", "Ti", "Pb", "Pb", "Pb", "Pb", "Pb", "Pb", "Pb", "Pb", "Pb", "Pb", "Pb", "O", "O", "O", "O", "O", "O", "O", "O", "O", "O", "O", "O", "O", "O", "O", "O", "O", "O", "O", "O", "O", "O", "O", "O", "O", "O", "O", "O", "O", "O", "O", "O", "O", "O", "O", "O", "O", "O", "O", "Ti", "Ti", "Ti", "Ti", "Ti", "Ti", "Ti", "Ti", "Ti", "Ti", "Ti", "Ti", "Ti", "Sr", "Sr", "Sr", "Sr", "Sr", "Sr", "Sr", "Sr", "Sr", "Sr", "Sr", "Sr", "Sr"], "cell": [[5.567, 0.0, 0.0], [0.0, 5.567, 0.0], [-0.14781, -0.057984, 48.08073]], "positions": [[1.062797, 1.720101, 0.005308], [1.009048, 1.699016, 8.307317], [0.955299, 1.677931, 16.609326], [3.800264, 1.048352, 8.43425], [3.746515, 1.027267, 16.736259], [1.565177, 4.439579, 47.948489], [1.659238, 4.476477, 8.169768], [1.605489, 4.455392, 16.471777], [4.450454, 3.825813, 8.296701], [4.396705, 3.804728, 16.59871], [0.131415, 5.408865, 2.07874], [0.077666, 5.38778, 10.380749], [0.023917, 5.366695, 18.682758], [2.64294, 2.908513, 2.115378], [2.589191, 2.887428, 10.417387], [2.535442, 2.866343, 18.719396], [1.558902, 1.255551, 4.139429], [1.505153, 1.234466, 12.441438], [1.451404, 1.213381, 20.743447], [4.266158, 1.570127, 4.021915], [4.212409, 1.549042, 12.323924], [4.15866, 1.527957, 20.625933], [1.247093, 3.975787, 4.280095], [1.193344, 3.954702, 12.582104], [1.139595, 3.933617, 20.884113], [3.954349, 4.290364, 4.16258], [3.9006, 4.269279, 12.464589], [3.846851, 4.248194, 20.766598], [5.381836, 0.137049, 6.22327], [5.328087, 0.115964, 14.525279], [2.870311, 2.637401, 6.186632], [2.816562, 2.616316, 14.488641], [2.762813, 2.595231, 22.79065], [-0.0, 0.0, -0.0], [5.513251, 5.545915, 8.302009], [5.459502, 5.52483, 16.604018], [2.729751, 2.762415, 8.302009], [2.676002, 2.74133, 16.604018], [5.540126, 5.556457, 4.151005], [5.486377, 5.535372, 12.453014], [5.432628, 5.514287, 20.755023], [2.756626, 2.772957, 4.151005], [2.702877, 2.751872, 12.453014], [2.649128, 2.730787, 20.755023], [2.734666, 5.510658, 2.137851], [2.680917, 5.489573, 10.43986], [2.627168, 5.468488, 18.741869], [0.037553, 2.807187, 2.11124], [-0.016196, 2.786102, 10.413249], [5.497055, 2.765017, 18.715258], [2.778585, 0.035256, 6.164158], [2.724836, 0.014171, 14.466167], [5.475699, 2.738727, 6.190769], [5.42195, 2.717642, 14.492778], [5.368201, 2.696557, 22.794787], [1.243373, 1.334339, 24.679516], [1.243373, 1.334339, 32.44881], [1.243373, 1.334339, 40.218104], [4.026873, 1.333193, 24.86618], [4.026873, 1.333193, 32.635474], [4.026873, 1.333193, 40.404768], [4.174683, 1.391177, 0.093332], [1.244507, 4.117839, 24.679516], [1.244507, 4.117839, 32.44881], [1.244507, 4.117839, 40.218104], [4.028007, 4.116693, 24.86618], [4.028007, 4.116693, 32.635474], [4.028007, 4.116693, 40.404768], [4.175817, 4.174677, 0.093332], [-0.014328, 5.509083, 26.715172], [-0.014328, 5.509083, 34.484466], [-0.014328, 5.509083, 42.25376], [2.502208, 2.725583, 26.715172], [2.502208, 2.725583, 34.484466], [2.502208, 2.725583, 42.25376], [1.243373, 1.334339, 28.750827], [1.243373, 1.334339, 36.520121], [1.243373, 1.334339, 44.289415], [4.026873, 1.333193, 28.564163], [4.026873, 1.333193, 36.333457], [4.026873, 1.333193, 44.102751], [1.244507, 4.117839, 28.750827], [1.244507, 4.117839, 36.520121], [1.244507, 4.117839, 44.289415], [4.028007, 4.116693, 28.564163], [4.028007, 4.116693, 36.333457], [4.028007, 4.116693, 44.102751], [5.285708, 5.508949, 22.830525], [5.285708, 5.508949, 30.599819], [5.285708, 5.508949, 38.369113], [5.285708, 5.508949, 46.138407], [2.769172, 2.725449, 30.599819], [2.769172, 2.725449, 38.369113], [2.769172, 2.725449, 46.138407], [5.41919, 5.509016, 24.772848], [5.41919, 5.509016, 32.542142], [5.41919, 5.509016, 40.311436], [2.63569, 2.725516, 24.772848], [2.63569, 2.725516, 32.542142], [2.63569, 2.725516, 40.311436], [2.7835, 2.7835, -0.0], [5.41919, 5.509016, 28.657495], [5.41919, 5.509016, 36.426789], [5.41919, 5.509016, 44.196083], [2.63569, 2.725516, 28.657495], [2.63569, 2.725516, 36.426789], [2.63569, 2.725516, 44.196083], [2.635458, 5.508816, 26.715172], [2.635458, 5.508816, 34.484466], [2.635458, 5.508816, 42.25376], [5.419422, 2.725316, 26.715172], [5.419422, 2.725316, 34.484466], [5.419422, 2.725316, 42.25376], [2.635922, 5.509216, 22.830525], [2.635922, 5.509216, 30.599819], [2.635922, 5.509216, 38.369113], [2.635922, 5.509216, 46.138407], [5.418958, 2.725716, 30.599819], [5.418958, 2.725716, 38.369113], [5.418958, 2.725716, 46.138407]]}, "structure_after_relaxing_A": {"symbols": ["O", "O", "O", "O", "O", "O", "O", "O", "O", "O", "O", "O", "O", "O", "O", "O", "O", "O", "O", "O", "O", "O", "O", "O", "O", "O", "O", "O", "O", "O", "O", "O", "O", "Sn", "Sn", "Sn", "Sn", "Sn", "Sn", "Sn", "Sn", "Ti", "Ti", "Ti", "Pb", "Pb", "Pb", "Pb", "Pb", "Pb", "Pb", "Pb", "Pb", "Pb", "Pb", "O", "O", "O", "O", "O", "O", "O", "O", "O", "O", "O", "O", "O", "O", "O", "O", "O", "O", "O", "O", "O", "O", "O", "O", "O", "O", "O", "O", "O", "O", "O", "O", "O", "O", "O", "O", "O", "O", "O", "Ti", "Ti", "Ti", "Ti", "Ti", "Ti", "Ti", "Ti", "Ti", "Ti", "Ti", "Ti", "Ti", "Sr", "Sr", "Sr", "Sr", "Sr", "Sr", "Sr", "Sr", "Sr", "Sr", "Sr", "Sr", "Sr"], "cell": [[5.567, 0.0, 0.0], [0.0, 5.567, 0.0], [-0.14781, -0.057984, 48.08073]], "positions": [[1.222923, 1.617246, -0.018118], [1.009048, 1.699016, 8.307317], [0.950836, 1.6809, 16.605074], [3.800264, 1.048352, 8.43425], [3.745317, 1.025177, 16.734201], [1.467322, 4.268578, 47.991404], [1.659238, 4.476477, 8.169768], [1.602441, 4.453331, 16.477831], [4.450454, 3.825813, 8.296701], [4.396216, 3.805856, 16.614858], [0.159347, 5.432942, 2.107702], [0.077666, 5.38778, 10.380749], [0.03258, 5.390229, 18.694897], [2.648998, 2.825653, 2.113526], [2.589191, 2.887428, 10.417387], [2.51667, 2.853564, 18.726378], [1.603801, 1.211721, 4.148716], [1.505153, 1.234466, 12.441438], [1.490764, 1.174548, 20.814433], [4.301961, 1.583598, 3.999831], [4.212409, 1.549042, 12.323924], [4.1942, 1.564052, 20.672901], [1.230872, 3.940548, 4.25746], [1.193344, 3.954702, 12.582104], [1.114804, 3.909006, 20.916068], [3.948237, 4.298215, 4.12423], [3.9006, 4.269279, 12.464589], [3.798554, 4.296568, 20.768527], [5.382934, 0.120583, 6.222895], [5.328087, 0.115964, 14.525279], [2.897642, 2.622403, 6.190141], [2.816562, 2.616316, 14.488641], [2.760649, 2.689358, 22.774793], [-0.00935, 0.001773, 0.069495], [5.513251, 5.545915, 8.302009], [5.459197, 5.5264, 16.606819], [2.729751, 2.762415, 8.302009], [2.676155, 2.739574, 16.610593], [5.549594, 5.554507, 4.163483], [5.486377, 5.535372, 12.453014], [5.428487, 5.505194, 20.765163], [2.750922, 2.783141, 4.101677], [2.702877, 2.751872, 12.453014], [2.655021, 2.720781, 20.784644], [2.748745, 5.591027, 2.129017], [2.680917, 5.489573, 10.43986], [2.626911, 5.458776, 18.75808], [0.014202, 2.810065, 2.091855], [-0.016196, 2.786102, 10.413249], [5.510299, 2.760679, 18.71614], [2.779486, 0.056944, 6.171781], [2.724836, 0.014171, 14.466167], [5.449806, 2.744187, 6.194698], [5.42195, 2.717642, 14.492778], [5.386208, 2.626447, 22.809693], [1.217611, 1.409559, 24.730554], [1.243373, 1.334339, 32.44881], [1.26704, 1.281639, 40.223545], [3.974543, 1.323174, 24.884467], [4.026873, 1.333193, 32.635474], [4.060026, 1.337363, 40.410872], [3.926865, 1.215723, 0.16072], [1.302318, 4.211132, 24.677724], [1.244507, 4.117839, 32.44881], [1.218483, 4.066261, 40.214215], [4.068307, 4.121693, 24.829762], [4.028007, 4.116693, 32.635474], [3.996059, 4.123171, 40.400885], [4.344682, 3.92128, 0.097992], [-0.028638, 5.517773, 26.70508], [-0.014328, 5.509083, 34.484466], [-0.017486, 5.465266, 42.25351], [2.519359, 2.788677, 26.707038], [2.502208, 2.725583, 34.484466], [2.501029, 2.710501, 42.254227], [1.234465, 1.372745, 28.725775], [1.243373, 1.334339, 36.520121], [1.275722, 1.274693, 44.26752], [4.01025, 1.352783, 28.553855], [4.026873, 1.333193, 36.333457], [4.069943, 1.353018, 44.082126], [1.246428, 4.158275, 28.753118], [1.244507, 4.117839, 36.520121], [1.213136, 4.057998, 44.294489], [4.040423, 4.136322, 28.577831], [4.028007, 4.116693, 36.333457], [3.980848, 4.130508, 44.11756], [5.314634, 5.6379, 22.820277], [5.288998, 5.535028, 30.598313], [5.285708, 5.508949, 38.369113], [5.272688, 5.516235, 46.114865], [2.763499, 2.73459, 30.597513], [2.769172, 2.725449, 38.369113], [2.755049, 2.674031, 46.160935], [5.423321, 5.411187, 24.774342], [5.41919, 5.509016, 32.542142], [5.419034, 5.583921, 40.307097], [2.628661, 2.633509, 24.751165], [2.63569, 2.725516, 32.542142], [2.632152, 2.803596, 40.319017], [2.779161, 2.798102, 0.062788], [5.425438, 5.42403, 28.658376], [5.41919, 5.509016, 36.426789], [5.422809, 5.604926, 44.181395], [2.642591, 2.64503, 28.643946], [2.63569, 2.725516, 36.426789], [2.633727, 2.81744, 44.212855], [2.63595, 5.442917, 26.7142], [2.635458, 5.508816, 34.484466], [2.63677, 5.58178, 42.247046], [5.418036, 2.653766, 26.709185], [5.419422, 2.725316, 34.484466], [5.418665, 2.79935, 42.247764], [2.63171, 5.452906, 22.820618], [2.638448, 5.481603, 30.604056], [2.635922, 5.509216, 38.369113], [2.639584, 5.571025, 46.111594], [5.420137, 2.695355, 30.602901], [5.418958, 2.725716, 38.369113], [5.418342, 2.774408, 46.113378]]}}, "run_times": ["r²SCAN relaxation of a strained layer in the DFT code, 4 runs (20 atoms): 21 to 161 s each on 16 vCPUs (AMD EPYC, Intel Xeon).", "r²SCAN bands and permittivity of a strained layer in the DFT code, 2 runs (20 atoms): 61 to 90 s each on 16 vCPUs (AMD EPYC).", "r²SCAN, HSE06, dielectric-dependent hybrid and spin–orbit levels of a strained layer in the DFT code, 2 runs (20 atoms): 113 to 136 s each on 16 vCPUs (AMD EPYC, Intel Xeon).", "r²SCAN relaxation of the superlattice (120 atoms): 452 s on 16 vCPUs (Intel Xeon)."]}